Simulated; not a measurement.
{"formula": "Sr2Rh4Sn3As", "space_group": "P-4m2", "property": "optical response and colour of a metal", "method": {"name": "r²SCAN", "program": "dft", "known_error": "In our tests on 21 metals, its reflectance near 633 nm missed the measured one by 4 percentage points in the median, but by 19 to 28 in copper, TiN and AuAl₂, and in an earlier test by 38 in VN."}, "notes": ["The spectrum is that of independent particles, without local fields or spin–orbit coupling. The free electrons' damping isn't calculated, but taken as 0.1 eV. The transitions between bands are smeared by 0.1 eV, and their lifetimes, which would smooth peaks and dips, are left out.", "A reflectance is a flat surface's at normal incidence, and the colour is that of its mirror reflection in daylight. They and ε are means over polarisations. The film is free-standing and has that mean ε, and the sunlight is AM1.5G. The sphere is far smaller than the wavelength, and a value for a range is a mean over photon energy.", "The lowest plasmon is taken as the first energy at which ε₁ rises through zero with an ε₂ under 2, or under 5 if that zero is sharp. The strongest peak of energy loss can lie far higher. Over 8 eV ε₁ often grazes zero, so the plasmon can be many eV wide, and another zero could have counted. Its energy hasn't been tested against measurement."], "structure": {"cell": {"a": 4.535, "c": 10.43}, "sites": [["Sr", "2g", 0, 0.5, 0.254], ["Rh", "1a", 0, 0, 0], ["Rh", "1b", 0.5, 0.5, 0], ["Rh", "2g", 0, 0.5, 0.617], ["Sn", "1c", 0.5, 0.5, 0.5], ["Sn", "2g", 0, 0.5, 0.871], ["As", "1d", 0, 0, 0.5]], "relaxed_in": "r²SCAN", "starting_structure": "a calculated one from the Alexandria database"}, "values": {"unscreened_plasma_energy_of_free_electrons_eV": 3.56, "least_unscreened_plasma_energy_over_polarisations_eV": 2.19, "polarisation_of_plasmon_and_onset": "across c", "lowest_plasmon_eV": 11.86, "interband_onset_eV": null, "reflectance_percent": {"450 nm": 45, "550 nm": 53, "633 nm": 57, "650 nm": 59}, "permittivity_at_633_nm": {"ε1": -5.8, "ε2": 12}, "interband_ε2": {"0.5 eV": 82, "0.75 eV": 39, "1 eV": 43, "1.25 eV": 30, "1.5 eV": 21, "2 eV": 12, "3 eV": 7.8, "5 eV": 6.2}, "plasmonic_quality_−ε1/ε2_at_633_nm": 0.47, "colour_CIELAB": {"L*": 78, "a*": 2, "b*": 9, "C*": 9}, "sunlight_absorbed_by_an_opaque_piece_percent": 40, "daylight_through_a_10_nm_film_percent": 39, "width_of_hyperbolic_range_eV": 0.0, "absorption_of_a_small_sphere_in_water_um2_per_um3": {"400 to 700 nm": 27, "700 to 1350 nm": 5.5}, "mean_interband_ε2_from_800_to_2500_nm": 39}, "ground_state": {"method": "r²SCAN", "program": "dft", "energy_above_hull_meV_per_atom": 51, "magnetic_order": "none"}, "notes_on_the_results": {"notes": ["The free electrons' plasma energy is 3.56 eV (4.1 across c and 2.2 along c). The plasmon is given for light polarised across c, where the crystal conducts best. That polarisation's ε₁ first rises through zero at 3.80 eV, but with an ε₂ of 5.3 that is too damped to count as a plasmon. The lowest zero that is sharp, or has little loss, is the plasmon at 11.86 eV.", "Up to 8 eV, the mean ε₂ of the transitions between bands has a local peak of 6.6 at 5.3 eV. For light polarised across c, the ε₂ of the transitions between bands is already over 1 at 0.3 eV, the lowest energy that is looked at, so no onset is given. A clear window, in which it stays under 1 just above the plasmon, is looked for only where the plasmon lies under 5 eV.", "At 633 nm, depending on the polarisation, it reflects 55% across c and 63% along c, a contrast of 8 points.", "Between 0.5 and 5 eV, a small sphere of it in water absorbs with its most prominent peak at 3.48 eV, where its cross-section for each volume is 51 μm² per μm³ and ε is −0.91 + 6.0i for the polarisation that absorbs most. The sphere's plasmon needs ε₁ near −3.5 and a small ε₂.", "From 4.80 eV to 5.42 eV, ε₁ is negative for one polarisation and positive for another, and that is the widest of several such stretches. But to count as hyperbolic it has to be larger in size than ε₂ in both, and no such range is 0.05 eV wide. Within that stretch it comes nearest at 5.04 eV, where ε is 3.1 + 6.3i across c and −0.29 + 6.4i along c."]}, "run_times": {"this_property": ["r²SCAN single point with independent-particle optics (10 atoms, 294 k-points, 147-point k-mesh for the optics, 168 bands, k·p interpolation between the k-points): 90 s on 4 vCPUs (AMD EPYC)."]}}